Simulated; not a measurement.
{"formula": "ScZrF6", "space_group": "Fm-3m", "property": "orbital make-up of the electronic states", "method": {"name": "r²SCAN, with Löwdin's projections of the states", "program": "our DFT code", "known_error": "In our tests on 61 crystals, our DFT code and VASP agreed within 0.05 eV on a centre and 1 point on a share nine times in ten, but another choice of orbitals often changes a share by 10 to 60% of itself, and typically moves a centre by 0.1 eV, or by 0.3 for an early metal's d and 0.7 for a metal's p."}, "notes": ["Our DFT code projects the states on free atoms' orbitals, made orthogonal by Löwdin's method, and our own script averages over energy, so counts and shares are approximate.", "A shell's centre is the mean energy of the middle 80% of its filled states, over all its element's atoms, and its marks are the means around their 10% and 90% points. Its count includes its share of the bonds, so a formally empty shell has one too.", "Energies are from the Fermi level, and states are counted down to −12 eV. A shell may have gaps between its marks, so its centre is a mean and needn't be a level. Weight in a distant band can pull a mark far out, and the centre too.", "Densities of states are of both spins, and are converged to about 5%, except beside narrow peaks and in dips. Those at the Fermi level are averaged over about 0.1 eV, so beside a steep edge they take in its tail.", "The rest of the states lies in shells that aren't named, such as most elements' outer s, or in no orbital, as between the atoms. Most metals' empty p shells aren't projected on, so their neighbours' counts and shares take in part of that weight.", "The d shell of Sc is wide enough to take in part of the neighbours' states, so its weight in the filled states and at the Fermi level can be too high.", "The remaining notes are on the crystal's structure and ground state.", "Without a U, r²SCAN can turn an insulating oxide or halide with moments into a metal.", "r²SCAN can give a metal moments that are too large, or that the real one lacks, and can choose the wrong order."], "caution": "Some of these results are doubtful; see the notes after them.", "values": {"filled_shells": {"Sc 3d": {"electrons_per_atom": 1.1, "centre_eV": -7.15, "lower_mark_eV": -10.3, "upper_mark_eV": -0.1}, "Zr 4d": {"electrons_per_atom": 1.8, "centre_eV": -6.47, "lower_mark_eV": -10.4, "upper_mark_eV": -0.1}, "F 2p": {"electrons_per_atom": 5.6, "centre_eV": -8.69, "lower_mark_eV": -10.0, "upper_mark_eV": -7.8}}, "states_at_the_fermi_level_per_eV_per_atom": 0.4, "mean_states_per_eV_per_atom_in_ranges_from_the_fermi_level": {"−1.5 to 0 eV": 0.084, "−0.3 to 0 eV": 0.34, "0 to 0.3 eV": 0.67, "0 to 1.5 eV": 0.82}, "shares_at_the_fermi_level_percent": {"Zr 4d": 67, "Sc 3d": 25, "F 2p": 7, "the rest": 1}, "states_at_the_fermi_level_per_eV_per_atom_of_its_element": {"Sc 3d": 0.8, "Zr 4d": 2.17, "F 2p": 0.037}}, "structure": {"cell": {"a": 8.253}, "sites": [["Sc", "4a", 0, 0, 0], ["Zr", "4b", 0.5, 0.5, 0.5], ["F", "24e", 0.248, 0, 0]], "relaxed_in": "r²SCAN", "starting_structure": "a calculated one from the Alexandria database"}, "ground_state": {"method": "r²SCAN", "program": "our DFT code", "energy_above_hull_meV_per_atom": 108, "magnetic_order": "ferromagnetic"}, "notes_on_the_results": {"notes": ["What a shell has below the lowest energy that is counted, as in the 2s bands of N, O and F, is left out, so its count can be short. That limit may run through a band here, so the marks and centres of F 2p may depend on it.", "Within 1.5 eV of the Fermi level the density of states, per eV and atom and averaged over about 0.1 eV, is highest (1.40) at +0.85 eV. It stays above half of that from +0.73 to +1.43 eV. Unaveraged, it is under 0.002, as in a gap or a very light band, from about −7.53 to −0.43 eV.", "The remaining notes are on the crystal's structure and ground state.", "The Sc and Zr ions lie on a symmetry axis and, by a rough count from the net moment, may have their d level partly filled, and no run started from a Jahn–Teller distortion that alternates from ion to ion. So r²SCAN could have missed a gap that needs such a distortion, or an order of the orbitals or charges."]}, "run_times": {"this_property": ["Our DFT code, r²SCAN single point with density of states (8 atoms, 8×8×8 k-mesh, 14×14×14 k-mesh for the density of states, spin-polarised): 10 s on 16 vCPUs (AMD EPYC)."]}}